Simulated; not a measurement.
{"formula": "SrMgF4", "space_group": "P2_1", "property": "relaxed structure and ground state", "method": {"name": "vdW-DF2", "program": "VASP 6.6.1", "in_general": "The crystal is relaxed with density functional theory in VASP, a plane-wave PAW code, using vdW-DF2, a nonlocal van der Waals functional, with spin. DFT starts from a learned potential's guess (PET-MAD or PET-OMat) where that lies near the starting structure, and from the starting structure too where the guess goes far. A few collinear magnetic orders are tried wherever a moment survives, and the relaxation keeps the starting symmetry unless such an order lowers it. All this is at 0 K, for perfectly ordered crystals, without zero-point energy, spin–orbit coupling or a Hubbard U. VASP gives the energies, forces and stresses, and our own optimiser moves the atoms and the cell, with the stress corrected for the finite cutoff."}, "structure": {"cell": {"a": 7.639, "b": 17.239, "c": 7.943, "beta": 104.96}, "sites": [["Sr", "2a", 0.158, 0, 0.1634], ["Sr", "2a", 0.15, 0.67, 0.6608], ["Sr", "2a", 0.168, 0.3348, 0.6652], ["Sr", "2a", 0.1844, 0.6811, 0.1683], ["Sr", "2a", 0.2109, 0.0181, 0.6821], ["Sr", "2a", 0.2293, 0.3543, 0.1822], ["Mg", "2a", 0.3278, 0.859, 0.4569], ["Mg", "2a", 0.3288, 0.8566, 0.9564], ["Mg", "2a", 0.3325, 0.1926, 0.9604], ["Mg", "2a", 0.3398, 0.1921, 0.4559], ["Mg", "2a", 0.3395, 0.5243, 0.4627], ["Mg", "2a", 0.3432, 0.525, 0.9586], ["F", "2a", 0.0906, 0.9192, 0.8716], ["F", "2a", 0.0971, 0.5841, 0.3854], ["F", "2a", 0.0997, 0.9238, 0.429], ["F", "2a", 0.1007, 0.2582, 0.9279], ["F", "2a", 0.1143, 0.2594, 0.3744], ["F", "2a", 0.1118, 0.5886, 0.9155], ["F", "2a", 0.1617, 0.7654, 0.4291], ["F", "2a", 0.1717, 0.1001, 0.4008], ["F", "2a", 0.1725, 0.4337, 0.9021], ["F", "2a", 0.1807, 0.0981, 0.9402], ["F", "2a", 0.2122, 0.4262, 0.4469], ["F", "2a", 0.21, 0.7567, 0.9088], ["F", "2a", 0.2764, 0.1903, 0.6925], ["F", "2a", 0.278, 0.8582, 0.1945], ["F", "2a", 0.3365, 0.5471, 0.7099], ["F", "2a", 0.3501, 0.5063, 0.2119], ["F", "2a", 0.3837, 0.8698, 0.7195], ["F", "2a", 0.3839, 0.2059, 0.2194], ["F", "2a", 0.4214, 0.9719, 0.4549], ["F", "2a", 0.4256, 0.9675, 0.0063], ["F", "2a", 0.4307, 0.3048, 0.9498], ["F", "2a", 0.4354, 0.6335, 0.446], ["F", "2a", 0.452, 0.2977, 0.5251], ["F", "2a", 0.4512, 0.6302, 0.0373]], "relaxed_in": "vdW-DF2", "starting_structure": "a measured one from the Crystallography Open Database", "before_relaxation": {"space_group": "P2_1", "cell": {"a": 7.493, "b": 16.925, "c": 7.825, "beta": 105.04}, "sites": [["Sr", "2a", 0.1619, 0, 0.1651], ["Sr", "2a", 0.1635, 0.6701, 0.6649], ["Sr", "2a", 0.1692, 0.3342, 0.6655], ["Sr", "2a", 0.1836, 0.6773, 0.1689], ["Sr", "2a", 0.2084, 0.0159, 0.6802], ["Sr", "2a", 0.2217, 0.3509, 0.1805], ["Mg", "2a", 0.329, 0.8571, 0.4579], ["Mg", "2a", 0.3296, 0.8553, 0.9568], ["Mg", "2a", 0.3317, 0.1908, 0.9597], ["Mg", "2a", 0.3367, 0.1904, 0.4568], ["Mg", "2a", 0.3366, 0.5228, 0.4621], ["Mg", "2a", 0.3408, 0.523, 0.9577], ["F", "2a", 0.0934, 0.9186, 0.8749], ["F", "2a", 0.0952, 0.5835, 0.3906], ["F", "2a", 0.0993, 0.922, 0.4246], ["F", "2a", 0.1006, 0.2561, 0.9221], ["F", "2a", 0.1079, 0.2565, 0.3804], ["F", "2a", 0.1103, 0.5874, 0.9095], ["F", "2a", 0.1631, 0.7637, 0.4274], ["F", "2a", 0.1717, 0.0972, 0.4035], ["F", "2a", 0.1715, 0.4314, 0.9036], ["F", "2a", 0.1778, 0.0958, 0.9344], ["F", "2a", 0.2035, 0.4248, 0.4416], ["F", "2a", 0.2036, 0.7564, 0.9114], ["F", "2a", 0.2838, 0.1893, 0.6962], ["F", "2a", 0.2872, 0.8586, 0.1963], ["F", "2a", 0.3337, 0.5418, 0.7102], ["F", "2a", 0.3437, 0.5101, 0.2099], ["F", "2a", 0.3753, 0.867, 0.719], ["F", "2a", 0.3776, 0.2042, 0.2174], ["F", "2a", 0.4252, 0.97, 0.4613], ["F", "2a", 0.4286, 0.966, 0.0008], ["F", "2a", 0.4302, 0.3029, 0.9537], ["F", "2a", 0.4351, 0.6329, 0.4534], ["F", "2a", 0.4467, 0.297, 0.5192], ["F", "2a", 0.4481, 0.6293, 0.0251]]}}, "values": {"volume_Å3_per_atom": 14.04, "density_g_per_cm3": 3.71, "formation_energy_eV_per_atom": -4.08, "band_gap_eV": 6.47, "least_direct_gap_eV": 6.47, "magnetic_order": "none"}, "measured": ["Measured at 298 K: a = 7.493 Å, b = 16.925 Å, c = 7.825 Å and β = 105.04° (Ishizawa et al., Acta Crystallographica C, 2001; COD 2012071). The relaxed volume is 5.5% larger. In the measured cell, the relaxed fractional coordinates put every atom within 0.11 Å of its measured place."], "notes_on_the_results": {"notes": ["Relaxed SrMgF₄: space group P2_1, 72 atoms in the primitive cell, 14.04 Å³ per atom, 3.71 g/cm³", "Neighbours: Sr1 and Sr3 have 9 F at 2.43 to 2.76 Å. Sr2 has 7 F at 2.42 to 2.67 Å [1 more F at 3.16 Å]. Sr4 has 9 F (7 at 2.49 to 2.67 and 2 at 3.05 to 3.13 Å) [1 more F at 3.25 Å]. Sr5 has 10 F at 2.53 to 3.25 Å [2 more F at 3.51 to 3.52 Å]. Sr6 has 10 F at 2.47 to 2.98 Å. Mg1, Mg2, Mg3, Mg4, Mg5 and Mg6 have 6 F at 1.94 to 2.08 Å [MgF₆ octahedron, angles 77 to 102°]. F1, F2, F3, F4, F5, F6, F7, F8 and F9 have 1 Mg at 2.02 to 2.07 Å and 3 Sr at 2.49 to 2.71 Å. F10 has 1 Mg at 1.98 Å and 3 Sr (1 at 2.49, 1 at 2.53 and 1 at 3.05 Å). F11 and F12 have 1 Mg at 1.94 Å and 2 Sr at 2.42 to 2.49 Å. F13 and F14 have 2 Mg at 2.02 to 2.06 Å (155 to 159° apart) and 2 Sr (1 at 2.60 to 2.62 and 1 at 3.01 to 3.13 Å). F15, F18, F22 and F24 have 2 Mg at 1.97 to 2.04 Å (138 to 158° apart) and 1 Sr at 2.53 to 2.80 Å. F16 has 2 Mg at 2.03 and 2.04 Å (162° apart) and 3 Sr (1 at 2.77 and 2 at 3.25 Å). F17, F19, F20, F21 and F23 have 2 Mg at 1.96 to 2.08 Å (135 to 154° apart) and 2 Sr at 2.66 to 2.98 Å. The shortest Sr–Mg distance is 3.39 Å, Mg–Mg 3.74 Å and Sr–Sr 3.96 Å.", "Formation energy: −4.080 eV per atom, from fcc Sr (space group Fm-3m), hcp Mg (space group P6_3/mmc) and F₂ molecules.", "Magnetism: no moments survive from a start with parallel spins.", "Band gap (vdW-DF2): 6.47 eV, direct, at Γ."]}, "run_times": {"this_calculation": ["The learned potential PET-MAD, first guess at the structure, which DFT may not use (72 atoms): 14 s on 4 vCPUs (Intel Xeon).", "VASP, vdW-DF2 single point, 2 runs (72 atoms): 37 min (20 k-points) and 61 min (6 k-points, spin-polarised, light settings) on 32 vCPUs.", "The learned potential PET-OMat, finite-difference Hessian to precondition DFT's relaxation (72 atoms): 41 s on 4 vCPUs (AMD EPYC).", "VASP, vdW-DF2 relaxation (72 atoms, 6 k-points, 5 steps): 63 min on 32 vCPUs (AMD EPYC).", "VASP, vdW-DF2 single point with band energies (72 atoms, 12 k-points, bands at 47 k-points): 77 min on 32 vCPUs (AMD EPYC).", "Together these used 127 vCPU-hours."]}}